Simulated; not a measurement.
{"series": "Responses to fields and strains: ZrO2 with n Sn on cation sites and 2 uncompensated anion vacancies, in a cell of 32 formula units, stress-free", "what_changes": "the number n", "about": "These values are gathered from the members' own records, and the series may have further members that aren't given here. A pair of members is compared in the methods that have both. The methods disagree on it if two put it in opposite orders, each by more than any stated margin, and it's otherwise too close to tell if one is within that margin. Signs are counted likewise. A percentage is null where the mean size is within the margin. Agreement between methods doesn't show that they're right.", "quantities": [{"quantity": "the polar phase's mean static permittivity", "methods_and_checks": ["DFT, for one domain at 0 K, from structures that the learned potential PET-MAD proposed. Each functional has its own relaxations. Against measurements, the static permittivity of stress-free cells in r²SCAN+rVV10 had errors of −31 to +145% (8 values) in HfO2 and its alloys and −11 to +27% (6 values) in ZrO2 and its alloys."], "members": [{"member": "n = 0 (Zr32O62)", "r²SCAN+rVV10": 25.0, "r²SCAN": 25.8, "PBEsol": 26.2, "LDA": 24.5, "HSE06": 24.7}, {"member": "n = 1 (Zr31SnO62)", "r²SCAN+rVV10": 27.1, "r²SCAN": 28.3, "PBEsol": 28.3, "LDA": 26.5, "HSE06": 26.6}, {"member": "n = 2 (Zr30Sn2O62)", "r²SCAN+rVV10": 26.0, "r²SCAN": 26.8, "PBEsol": 27.4, "LDA": 25.7, "HSE06": 25.8}], "agreement": {"margin": 0.3, "all methods": {"on_each_member's_sign": {"agree": 3, "disagree": 0}, "on_each_pair's_order": {"agree": 3, "disagree": 0}}, "r²SCAN against r²SCAN+rVV10": {"on_each_member's_sign": {"agree": 3, "disagree": 0}, "on_each_pair's_order": {"agree": 3, "disagree": 0}, "mean_difference": 0.933, "mean_absolute_difference_as_percent_of_the_mean_size": 3.6, "mean_absolute_difference_in_changes_between_members_as_percent_of_their_mean_size": 19.0}, "PBEsol against r²SCAN+rVV10": {"on_each_member's_sign": {"agree": 3, "disagree": 0}, "on_each_pair's_order": {"agree": 3, "disagree": 0}, "mean_difference": 1.27, "mean_absolute_difference_as_percent_of_the_mean_size": 4.9, "mean_absolute_difference_in_changes_between_members_as_percent_of_their_mean_size": 9.5}, "LDA against r²SCAN+rVV10": {"on_each_member's_sign": {"agree": 3, "disagree": 0}, "on_each_pair's_order": {"agree": 3, "disagree": 0}, "mean_difference": -0.467, "mean_absolute_difference_as_percent_of_the_mean_size": 1.8, "mean_absolute_difference_in_changes_between_members_as_percent_of_their_mean_size": 14.3}, "HSE06 against r²SCAN+rVV10": {"on_each_member's_sign": {"agree": 3, "disagree": 0}, "on_each_pair's_order": {"agree": 3, "disagree": 0}, "mean_difference": -0.333, "mean_absolute_difference_as_percent_of_the_mean_size": 1.3, "mean_absolute_difference_in_changes_between_members_as_percent_of_their_mean_size": 14.3}}}, {"quantity": "the polar phase's e33, in C/m²", "methods_and_checks": ["DFT, for one domain at 0 K, from structures that the learned potential PET-MAD proposed. Each functional has its own relaxations. Signs are for an axis along the polarisation, as counted from the fluorite structure. This quantity wasn't checked against measurements in HfO2 or ZrO2."], "members": [{"member": "n = 0 (Zr32O62)", "r²SCAN+rVV10": -2.02, "r²SCAN": -1.82, "PBEsol": -1.91, "LDA": -2.17, "HSE06": -1.71}, {"member": "n = 1 (Zr31SnO62)", "r²SCAN+rVV10": -1.88, "r²SCAN": -1.68, "PBEsol": -1.76, "LDA": -2.02, "HSE06": -1.55}, {"member": "n = 2 (Zr30Sn2O62)", "r²SCAN+rVV10": -1.38, "r²SCAN": -1.15, "PBEsol": -1.29, "LDA": -1.56, "HSE06": -1.07}], "agreement": {"margin": 0.015, "all methods": {"on_each_member's_sign": {"agree": 3, "disagree": 0}, "on_each_pair's_order": {"agree": 3, "disagree": 0}}, "r²SCAN against r²SCAN+rVV10": {"on_each_member's_sign": {"agree": 3, "disagree": 0}, "on_each_pair's_order": {"agree": 3, "disagree": 0}, "mean_difference": 0.21, "mean_absolute_difference_as_percent_of_the_mean_size": 11.9, "mean_absolute_difference_in_changes_between_members_as_percent_of_their_mean_size": 4.7}, "PBEsol against r²SCAN+rVV10": {"on_each_member's_sign": {"agree": 3, "disagree": 0}, "on_each_pair's_order": {"agree": 3, "disagree": 0}, "mean_difference": 0.107, "mean_absolute_difference_as_percent_of_the_mean_size": 6.1, "mean_absolute_difference_in_changes_between_members_as_percent_of_their_mean_size": 4.7}, "LDA against r²SCAN+rVV10": {"on_each_member's_sign": {"agree": 3, "disagree": 0}, "on_each_pair's_order": {"agree": 3, "disagree": 0}, "mean_difference": -0.157, "mean_absolute_difference_as_percent_of_the_mean_size": 8.9, "mean_absolute_difference_in_changes_between_members_as_percent_of_their_mean_size": 6.3}, "HSE06 against r²SCAN+rVV10": {"on_each_member's_sign": {"agree": 3, "disagree": 0}, "on_each_pair's_order": {"agree": 3, "disagree": 0}, "mean_difference": 0.317, "mean_absolute_difference_as_percent_of_the_mean_size": 18.0, "mean_absolute_difference_in_changes_between_members_as_percent_of_their_mean_size": 3.1}}}, {"quantity": "the polar phase's d33 with its plane clamped, in pm/V", "methods_and_checks": ["DFT, for one domain at 0 K, from structures that the learned potential PET-MAD proposed. Each functional has its own relaxations. Signs are for an axis along the polarisation, as counted from the fluorite structure. This quantity wasn't checked against measurements in HfO2 or ZrO2."], "members": [{"member": "n = 0 (Zr32O62)", "r²SCAN+rVV10": -6.04, "r²SCAN": -5.29, "PBEsol": -5.91, "LDA": -6.67, "HSE06": -4.7}, {"member": "n = 1 (Zr31SnO62)", "r²SCAN+rVV10": -5.44, "r²SCAN": -4.79, "PBEsol": -5.28, "LDA": -5.93, "HSE06": -4.27}, {"member": "n = 2 (Zr30Sn2O62)", "r²SCAN+rVV10": -3.96, "r²SCAN": -3.27, "PBEsol": -3.87, "LDA": -4.56, "HSE06": -2.95}], "agreement": {"margin": 0.05, "all methods": {"on_each_member's_sign": {"agree": 3, "disagree": 0}, "on_each_pair's_order": {"agree": 3, "disagree": 0}}, "r²SCAN against r²SCAN+rVV10": {"on_each_member's_sign": {"agree": 3, "disagree": 0}, "on_each_pair's_order": {"agree": 3, "disagree": 0}, "mean_difference": 0.697, "mean_absolute_difference_as_percent_of_the_mean_size": 13.5, "mean_absolute_difference_in_changes_between_members_as_percent_of_their_mean_size": 4.8}, "PBEsol against r²SCAN+rVV10": {"on_each_member's_sign": {"agree": 3, "disagree": 0}, "on_each_pair's_order": {"agree": 3, "disagree": 0}, "mean_difference": 0.127, "mean_absolute_difference_as_percent_of_the_mean_size": 2.5, "mean_absolute_difference_in_changes_between_members_as_percent_of_their_mean_size": 3.4}, "LDA against r²SCAN+rVV10": {"on_each_member's_sign": {"agree": 3, "disagree": 0}, "on_each_pair's_order": {"agree": 3, "disagree": 0}, "mean_difference": -0.573, "mean_absolute_difference_as_percent_of_the_mean_size": 11.1, "mean_absolute_difference_in_changes_between_members_as_percent_of_their_mean_size": 6.7}, "HSE06 against r²SCAN+rVV10": {"on_each_member's_sign": {"agree": 3, "disagree": 0}, "on_each_pair's_order": {"agree": 3, "disagree": 0}, "mean_difference": 1.17, "mean_absolute_difference_as_percent_of_the_mean_size": 22.8, "mean_absolute_difference_in_changes_between_members_as_percent_of_their_mean_size": 15.9}}}, {"quantity": "the tetragonal phase's mean static permittivity", "methods_and_checks": ["DFT, for one domain at 0 K, from structures that the learned potential PET-MAD proposed. Each functional has its own relaxations. Against measurements, the static permittivity of stress-free cells in r²SCAN+rVV10 had errors of −31 to +145% (8 values) in HfO2 and its alloys and −11 to +27% (6 values) in ZrO2 and its alloys."], "members": [{"member": "n = 0 (Zr32O62)", "r²SCAN+rVV10": 47.7, "r²SCAN": 54.3, "PBEsol": 51.6, "LDA": 41.1, "HSE06": 50.4}, {"member": "n = 1 (Zr31SnO62)", "r²SCAN+rVV10": 46.0, "r²SCAN": 50.5, "PBEsol": 49.6, "LDA": 39.6, "HSE06": 47.5}, {"member": "n = 2 (Zr30Sn2O62)", "r²SCAN+rVV10": 42.4, "r²SCAN": 45.0, "PBEsol": 43.7, "LDA": 39.7, "HSE06": 41.8}], "agreement": {"margin": 0.4, "all methods": {"on_each_member's_sign": {"agree": 3, "disagree": 0}, "on_each_pair's_order": {"agree": 2, "disagree": 0, "too_close_to_tell": 1}}, "r²SCAN against r²SCAN+rVV10": {"on_each_member's_sign": {"agree": 3, "disagree": 0}, "on_each_pair's_order": {"agree": 3, "disagree": 0}, "mean_difference": 4.57, "mean_absolute_difference_as_percent_of_the_mean_size": 10.1, "mean_absolute_difference_in_changes_between_members_as_percent_of_their_mean_size": 75.5}, "PBEsol against r²SCAN+rVV10": {"on_each_member's_sign": {"agree": 3, "disagree": 0}, "on_each_pair's_order": {"agree": 3, "disagree": 0}, "mean_difference": 2.93, "mean_absolute_difference_as_percent_of_the_mean_size": 6.5, "mean_absolute_difference_in_changes_between_members_as_percent_of_their_mean_size": 49.1}, "LDA against r²SCAN+rVV10": {"on_each_member's_sign": {"agree": 3, "disagree": 0}, "on_each_pair's_order": {"agree": 2, "disagree": 0, "too_close_to_tell": 1}, "mean_difference": -5.23, "mean_absolute_difference_as_percent_of_the_mean_size": 11.5, "mean_absolute_difference_in_changes_between_members_as_percent_of_their_mean_size": 73.6}, "HSE06 against r²SCAN+rVV10": {"on_each_member's_sign": {"agree": 3, "disagree": 0}, "on_each_pair's_order": {"agree": 3, "disagree": 0}, "mean_difference": 1.2, "mean_absolute_difference_as_percent_of_the_mean_size": 3.5, "mean_absolute_difference_in_changes_between_members_as_percent_of_their_mean_size": 62.3}}}, {"quantity": "the monoclinic phase's mean static permittivity", "methods_and_checks": ["DFT, for one domain at 0 K, from structures that the learned potential PET-MAD proposed. Each functional has its own relaxations. Against measurements, the static permittivity of stress-free cells in r²SCAN+rVV10 had errors of −31 to +145% (8 values) in HfO2 and its alloys and −11 to +27% (6 values) in ZrO2 and its alloys."], "members": [{"member": "n = 0 (Zr32O62)", "note": "Its own record lists a doubt. In LDA the monoclinic phase's gap is under 0.6 eV, where a functional's error in the gap can weigh heavily on the responses.", "r²SCAN+rVV10": 20.1, "r²SCAN": 20.4, "PBEsol": 21.2, "LDA": 20.2, "HSE06": 19.4}, {"member": "n = 1 (Zr31SnO62)", "r²SCAN+rVV10": 20.0, "r²SCAN": 20.4, "PBEsol": 20.9, "LDA": 19.8, "HSE06": 19.7}, {"member": "n = 2 (Zr30Sn2O62)", "r²SCAN+rVV10": 21.2, "r²SCAN": 21.5, "PBEsol": 22.1, "LDA": 20.9, "HSE06": 20.7}], "agreement": {"margin": 0.2, "all methods": {"on_each_member's_sign": {"agree": 3, "disagree": 0}, "on_each_pair's_order": {"agree": 2, "disagree": 1}}, "r²SCAN against r²SCAN+rVV10": {"on_each_member's_sign": {"agree": 3, "disagree": 0}, "on_each_pair's_order": {"agree": 2, "disagree": 0, "too_close_to_tell": 1}, "mean_difference": 0.333, "mean_absolute_difference_as_percent_of_the_mean_size": 1.6, "mean_absolute_difference_in_changes_between_members_as_percent_of_their_mean_size": 8.3}, "PBEsol against r²SCAN+rVV10": {"on_each_member's_sign": {"agree": 3, "disagree": 0}, "on_each_pair's_order": {"agree": 2, "disagree": 0, "too_close_to_tell": 1}, "mean_difference": 0.967, "mean_absolute_difference_as_percent_of_the_mean_size": 4.7, "mean_absolute_difference_in_changes_between_members_as_percent_of_their_mean_size": 16.7}, "LDA against r²SCAN+rVV10": {"on_each_member's_sign": {"agree": 3, "disagree": 0}, "on_each_pair's_order": {"agree": 2, "disagree": 0, "too_close_to_tell": 1}, "mean_difference": -0.133, "mean_absolute_difference_as_percent_of_the_mean_size": 1.0, "mean_absolute_difference_in_changes_between_members_as_percent_of_their_mean_size": 33.3}, "HSE06 against r²SCAN+rVV10": {"on_each_member's_sign": {"agree": 3, "disagree": 0}, "on_each_pair's_order": {"agree": 2, "disagree": 0, "too_close_to_tell": 1}, "mean_difference": -0.5, "mean_absolute_difference_as_percent_of_the_mean_size": 2.4, "mean_absolute_difference_in_changes_between_members_as_percent_of_their_mean_size": 33.3}}}]}